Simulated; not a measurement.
{"property": "hyperfine couplings of a paramagnetic defect, as ESR and ENDOR would see them", "host": "α-quartz SiO₂", "formula": "SiO2", "defect": "As on a site of Si next to an interstitial H", "symbol": "As_Si–H_i", "charge": -1, "spin_S": "1/2", "method": "Every coupling is calculated by DFT, and not measured, in the plane-wave PAW program VASP 6.6.1 (a patched build), with the tensors as in Szász, Hornos, Marsman and Gali (Phys. Rev. B 88, 075202). Each is under its method's name: the screened hybrid HSE06; DD-PBE0, an unscreened hybrid with a share of 1/ε∞ = 0.417 of exact exchange (with ε∞ from r²SCAN in our DFT code); the meta-GGA r²SCAN; or the GGA PBEsol. With less exact exchange a trapped carrier tends to spread further. The cell has 144 sites, on r²SCAN's lattice from our DFT code, with the Γ point alone, a cutoff of 400 eV and the PAW files As_GW, H, O and Si_GW. The starting structure and the spin came from an earlier search over sites, shapes and spins, in r²SCAN and HSE06 in our DFT code. HSE06 relaxed it at that spin, aiming at forces under 0.05 eV/Å. Each method was then made self-consistent at that one structure and spin, from HSE06's orbitals. The contact term includes VASP's perturbative term for the core's polarisation at O, which VASP finds with a GGA's potential in every method. It leaves out the frozen core's polarisation at As and Si. The calculation is scalar-relativistic, with no spin–orbit coupling, and so has no g shift and no orbital term. It has no vibrations either. Nuclear spins, moments and abundances are from EasySpin's table, after Stone (IAEA INDC(NDS)-0658 and 0650).", "lab_check": "For nuclei other than transition-metal guests' own, the method passed its check against 73 measured couplings of 45 centres: HSE06's median error in a coupling's size was 7%, with 65 within 30%. DD-PBE0's was 7%, r²SCAN's 10% and PBEsol's 19%. HSE06's median error in 16 measured quadrupole couplings' sizes was 8%, and 58 of 71 centres had the point group of their source's model. Signs weren't checked, and many of the measured values were read from abstracts or from others' tables. Another 8 measured centres have no finished calculation.", "known_error": "In tests in HSE06 on a few centres, the largest coupling of the atom with the most spin changed by up to 7% in a cell twice as large (5 centres, in SiC, AlN, Si₃N₄ and HfO₂), by up to 3% with a higher cutoff and finer grids (9 centres), and by under 1% when relaxed further (10). In the first two of those tests, weaker couplings changed by up to 11% and 6%. All of those were at the Γ point. For five more centres in smaller cells of InGaZnO₄, In₂O₃ and ZnO, three of them at a mean-value point, the higher cutoff and finer grids changed none by over 4%. In narrower gaps the spin reaches further, and the errors are larger: for Se⁺ in Si, in PBEsol, 512 sites on a mesh changed the nearest Si's coupling by about 20%, and a weaker one by over a factor of two. Each PAW file was tested on a few small radicals or free ions, against all-electron X2C in PySCF in the same functional, with the coupling's operator by our own code. Each isotope below has VASP's error in a for the worst test with s-like spin, and for the worst with pure p or d spin, whose a comes from polarisation alone, where there was such a test. Those errors are percentages of the all-electron HSE06 value, and a positive one lies on the side away from zero. With p or d spin, much of r²SCAN's and PBEsol's difference from HSE06 in a is this error in the core's treatment, so b and the atoms' spins compare the functionals more fairly. The field gradients weren't tested in that way. Quadrupole couplings of B, Zn, Ga, Ge and In may be somewhat off. Searching 61 defects again, with three times the random moves, found a lower state at 7 of their 183 stable charges (4%).", "definitions": "Couplings are for H = S·A·I, with the state's whole spin S, and include the sign of the isotope's magnetic moment. The isotropic part a is the contact term. The axial part b is half of the dipolar principal value of largest size, so an axial tensor has a + 2b along its axis and a − b across it. At g = 2, 28.0 MHz splits a line by 1 mT. Vzz is the electric field gradient's principal value of largest size, and η is |Vxx − Vyy|/|Vzz|. In the methods other than HSE06, b and Vzz are from the principal values whose axes lie nearest to HSE06's. An atom's spin is the net spin, in electrons, of all the space that is nearer to it than to any other atom, so a vacancy's is shared among its neighbours. The parts by angular momentum are those within its PAW sphere, which misses much of a diffuse orbital and can take in some of a neighbour's. Places are in Å from the defect's middle. They and the axes are in the Cartesian frame of the primitive cell below. A small v is a vacancy.", "notes": ["In the search this charge was never the lowest, at any Fermi level in the gap, so it would be seen only out of equilibrium, as after light or irradiation."], "structure_in_HSE06": {"in_words": "One H lies between the sites, with 1 O at 0.97 Å. One As lies between the sites, with 3 O at 1.87 to 1.98 Å. A 4-fold site of Si is empty, 1.42 Å from the H and 1.14 Å from the As. Those two atoms are 2.55 Å apart.", "atoms_as_element_x_y_z_spin": ["H 0.30 1.20 -0.46 0.02", "As -0.25 -1.13 0.40 0.68", "O -0.51 1.74 -0.47 0.02", "O 1.22 -0.02 0.70 0.03", "O 0.30 -1.01 -1.50 0.06", "O -1.00 -0.31 1.96 0.09"]}, "spin_on_all_atoms_by_element": {"HSE06": {"As": 0.68, "H": 0.02, "O": 0.29, "Si": 0.02}, "DD-PBE0": {"As": 0.69, "H": 0.02, "O": 0.28, "Si": 0.01}, "r²SCAN": {"As": 0.67, "H": 0.01, "O": 0.3, "Si": 0.02}, "PBEsol": {"As": 0.65, "H": 0.02, "O": 0.31, "Si": 0.02}}, "isotopes": {"⁷⁵As": {"I": "3/2", "γ/2π_MHz/T": 7.315, "Q_barn": 0.314, "natural_abundance_percent": 100.0, "tests_on_radicals": {"with s-like spin": {"all_electron_a_in_HSE06_MHz": 1127, "VASP's_error_percent": {"HSE06": 2, "r²SCAN": -3, "PBEsol": 3}}, "with pure p spin": {"all_electron_a_in_HSE06_MHz": -25.0, "VASP's_error_percent": {"HSE06": 43, "r²SCAN": 218, "PBEsol": -30}}, "VASP's_error_in_b_in_HSE06_percent": 1}}, "¹H": {"I": "1/2", "γ/2π_MHz/T": 42.577, "natural_abundance_percent": 99.9885, "tests_on_radicals": {"with s-like spin": {"all_electron_a_in_HSE06_MHz": 1440, "VASP's_error_percent": {"HSE06": 0, "r²SCAN": 1, "PBEsol": 0}}}}, "¹⁷O": {"I": "5/2", "γ/2π_MHz/T": -5.774, "Q_barn": -0.0256, "natural_abundance_percent": 0.038, "tests_on_radicals": {"with s-like spin": {"all_electron_a_in_HSE06_MHz": -275, "VASP's_error_percent": {"HSE06": 3, "r²SCAN": 15, "PBEsol": 6}}, "with pure p spin": {"all_electron_a_in_HSE06_MHz": -58.8, "VASP's_error_percent": {"HSE06": 5, "r²SCAN": 69, "PBEsol": 19}}, "VASP's_error_in_b_in_HSE06_percent": 2}}, "²⁹Si": {"I": "1/2", "γ/2π_MHz/T": -8.465, "natural_abundance_percent": 4.6832, "tests_on_radicals": {"with s-like spin": {"all_electron_a_in_HSE06_MHz": -416, "VASP's_error_percent": {"HSE06": 1, "r²SCAN": -5, "PBEsol": 2}}, "with pure p spin": {"all_electron_a_in_HSE06_MHz": -145, "VASP's_error_percent": {"HSE06": 3, "r²SCAN": -15, "PBEsol": 8}}, "VASP's_error_in_b_in_HSE06_percent": -1}}}, "about_the_shells": "No symmetry was imposed on the runs. The approximate point group has those of the crystal's operations that keep the nearby atoms within 0.07 Å (0.2 Å in a flexible network, if its bonds match), and the main spins and their couplings within 15%, in HSE06 or on a mesh if one was run. Spins and tensors are averaged over it, since the supercell and its k-point often have less symmetry than the defect. Where they split like nuclei by more than that, the group found is too low. A shell is the nuclei of one element that lie about as far from the defect's middle and whose principal values match within about 5% of the largest, by symmetry or by chance. Its values are their mean, and its place, neighbours and axis are those of one of them. Only the defect's own atoms, those with the most spin and the most strongly coupled are given, and none that lies nearly as close to the defect's image in the next cell. The values are for one frozen structure, whose spin can be gathered on fewer atoms than ESR finds. A real centre that hops or tunnels between like distortions shows their average, and one on another of the host's sites may differ.", "approximate_point_group": "C1", "shells": [{"nucleus": "⁷⁵As", "count": 1, "role": "the defect's own and the one with the most spin in HSE06", "place_Å": "-0.25 -1.13 0.40", "neighbours": "3 O at 1.87 to 1.98 Å", "spin_on_each_atom": {"HSE06": 0.679, "DD-PBE0": 0.69, "r²SCAN": 0.667, "PBEsol": 0.645}, "spin_in_its_sphere_in_HSE06": {"s": 0.013, "p": 0.378, "d": 0.009}, "isotropic_a_MHz": {"HSE06": 129, "DD-PBE0": 191, "r²SCAN": 186, "PBEsol": 67.9}, "axial_b_MHz": {"HSE06": 289, "DD-PBE0": 297, "r²SCAN": 288, "PBEsol": 268}, "principal_values_in_HSE06_MHz": [706, -166, -154], "axis_of_b_in_HSE06": "-0.63 0.65 -0.42", "quadrupole_coupling_eQVzz/h_MHz": {"HSE06": -272, "DD-PBE0": -283, "r²SCAN": -270, "PBEsol": -249}, "η_in_HSE06": 0.21}, {"nucleus": "¹H", "count": 1, "role": "the defect's own", "place_Å": "0.30 1.20 -0.46", "from_the_nearest_atom_with_the_most_spin_Å": 2.55, "neighbours": "1 O at 0.97 Å", "spin_on_each_atom": {"HSE06": 0.016, "DD-PBE0": 0.016, "r²SCAN": 0.015, "PBEsol": 0.017}, "isotropic_a_MHz": {"HSE06": -0.12, "DD-PBE0": -0.04, "r²SCAN": 0.09, "PBEsol": -0.15}, "axial_b_MHz": {"HSE06": 3.95, "DD-PBE0": 4.03, "r²SCAN": 3.75, "PBEsol": 3.74}, "principal_values_in_HSE06_MHz": [7.78, -5.33, -2.81], "axis_of_b_in_HSE06": "0.40 0.87 -0.27"}, {"nucleus": "¹⁷O", "count": 1, "place_Å": "0.30 -1.01 -1.50", "from_the_nearest_atom_with_the_most_spin_Å": 1.98, "neighbours": "1 Si at 1.58 Å and 1 As at 1.98 Å", "spin_on_each_atom": {"HSE06": 0.055, "DD-PBE0": 0.055, "r²SCAN": 0.058, "PBEsol": 0.059}, "spin_in_its_sphere_in_HSE06": {"s": 0.006, "p": 0.03}, "isotropic_a_MHz": {"HSE06": -56.6, "DD-PBE0": -57.7, "r²SCAN": -64.3, "PBEsol": -55.7}, "core's_part_of_a_in_HSE06_MHz": 4.23, "axial_b_MHz": {"HSE06": -7.88, "DD-PBE0": -7.86, "r²SCAN": -8.34, "PBEsol": -7.89}, "principal_values_in_HSE06_MHz": [-72.4, -49.5, -48.1], "axis_of_b_in_HSE06": "0.79 -0.47 -0.38", "quadrupole_coupling_eQVzz/h_MHz": {"HSE06": 3.65, "DD-PBE0": 3.72, "r²SCAN": 3.57, "PBEsol": 3.41}, "η_in_HSE06": 0.73}, {"nucleus": "¹⁷O", "count": 1, "place_Å": "-1.00 -0.31 1.96", "from_the_nearest_atom_with_the_most_spin_Å": 1.92, "neighbours": "1 Si at 1.58 Å and 1 As at 1.92 Å", "spin_on_each_atom": {"HSE06": 0.087, "DD-PBE0": 0.086, "r²SCAN": 0.091, "PBEsol": 0.092}, "spin_in_its_sphere_in_HSE06": {"s": 0.002, "p": 0.062}, "isotropic_a_MHz": {"HSE06": -13.8, "DD-PBE0": -17.3, "r²SCAN": -21.6, "PBEsol": -8.75}, "core's_part_of_a_in_HSE06_MHz": 11.1, "axial_b_MHz": {"HSE06": -14.4, "DD-PBE0": -14.4, "r²SCAN": -15.2, "PBEsol": -14.3}, "principal_values_in_HSE06_MHz": [-42.6, 1.27, -0.13], "axis_of_b_in_HSE06": "0.20 -0.16 0.97", "quadrupole_coupling_eQVzz/h_MHz": {"HSE06": -3.54, "DD-PBE0": -3.63, "r²SCAN": -3.39, "PBEsol": -3.27}, "η_in_HSE06": 0.92}, {"nucleus": "²⁹Si", "count": 1, "place_Å": "1.10 -2.30 -1.93", "from_the_nearest_atom_with_the_most_spin_Å": 2.94, "neighbours": "4 O at 1.58 to 1.63 Å", "spin_on_each_atom": {"HSE06": 0.009, "DD-PBE0": 0.008, "r²SCAN": 0.01, "PBEsol": 0.011}, "spin_in_its_sphere_in_HSE06": {"s": 0.002, "p": 0.004, "d": 0.002}, "isotropic_a_MHz": {"HSE06": -23.3, "DD-PBE0": -21.0, "r²SCAN": -25.5, "PBEsol": -27.7}, "axial_b_MHz": {"HSE06": -1.86, "DD-PBE0": -1.78, "r²SCAN": -1.99, "PBEsol": -2.01}, "principal_values_in_HSE06_MHz": [-27.0, -21.7, -21.1], "axis_of_b_in_HSE06": "-0.27 0.96 0.04"}, {"nucleus": "²⁹Si", "count": 1, "place_Å": "2.30 -0.33 1.84", "from_the_nearest_atom_with_the_most_spin_Å": 3.04, "neighbours": "4 O at 1.60 to 1.63 Å", "spin_on_each_atom": {"HSE06": 0.002, "DD-PBE0": 0.001, "r²SCAN": 0.002, "PBEsol": 0.002}, "spin_in_its_sphere_in_HSE06": {"s": 0.001, "p": 0.001}, "isotropic_a_MHz": {"HSE06": -11.4, "DD-PBE0": -10.7, "r²SCAN": -11.8, "PBEsol": -12.8}, "axial_b_MHz": {"HSE06": -1.04, "DD-PBE0": -0.99, "r²SCAN": -1.06, "PBEsol": -1.15}, "principal_values_in_HSE06_MHz": [-13.5, -10.5, -10.3], "axis_of_b_in_HSE06": "0.71 0.26 0.66"}, {"nucleus": "¹⁷O", "count": 1, "place_Å": "1.22 -0.02 0.70", "from_the_nearest_atom_with_the_most_spin_Å": 1.87, "neighbours": "1 Si at 1.60 Å and 1 As at 1.87 Å", "spin_on_each_atom": {"HSE06": 0.035, "DD-PBE0": 0.035, "r²SCAN": 0.037, "PBEsol": 0.037}, "spin_in_its_sphere_in_HSE06": {"p": 0.019}, "isotropic_a_MHz": {"HSE06": -1.65, "DD-PBE0": -3.11, "r²SCAN": -7.68, "PBEsol": 0.93}, "core's_part_of_a_in_HSE06_MHz": 3.71, "axial_b_MHz": {"HSE06": -5.73, "DD-PBE0": -5.6, "r²SCAN": -5.96, "PBEsol": -5.91}, "principal_values_in_HSE06_MHz": [-13.1, 4.54, 3.62], "axis_of_b_in_HSE06": "-0.24 0.95 -0.22", "quadrupole_coupling_eQVzz/h_MHz": {"HSE06": -6.32, "DD-PBE0": -6.46, "r²SCAN": -6.24, "PBEsol": -5.97}, "η_in_HSE06": 0.74}, {"nucleus": "¹⁷O", "count": 1, "place_Å": "-0.51 1.74 -0.47", "from_the_nearest_atom_with_the_most_spin_Å": 3.01, "neighbours": "1 H at 0.97 Å and 1 Si at 1.60 Å", "spin_on_each_atom": {"HSE06": 0.017, "DD-PBE0": 0.017, "r²SCAN": 0.018, "PBEsol": 0.018}, "spin_in_its_sphere_in_HSE06": {"s": 0.001, "p": 0.008}, "isotropic_a_MHz": {"HSE06": -5.42, "DD-PBE0": -5.7, "r²SCAN": -6.81, "PBEsol": -5.06}, "core's_part_of_a_in_HSE06_MHz": 1.41, "axial_b_MHz": {"HSE06": -2.06, "DD-PBE0": -2.04, "r²SCAN": -2.3, "PBEsol": -2.12}, "principal_values_in_HSE06_MHz": [-9.53, -3.44, -3.28], "axis_of_b_in_HSE06": "0.37 0.91 -0.18", "quadrupole_coupling_eQVzz/h_MHz": {"HSE06": -7.29, "DD-PBE0": -7.38, "r²SCAN": -7.17, "PBEsol": -6.86}, "η_in_HSE06": 0.45}], "agreement_between_methods": {"about": "Each is against HSE06. The overlap is 1 − Σ|s − s′|/Σ(|s| + |s′|) over all atoms, and is 1 where their spins are the same. The counts and the mean are over the shells above that have a principal value of 5 MHz or more in HSE06, and the mean is of the changes' sizes, in the principal value whose axis lies nearest to that of HSE06's largest.", "DD-PBE0": {"overlap_of_the_atoms'_spins": 0.99, "shells_with_the_same_sign_of_a": "8 of 8", "same_strongest_shell": true, "mean_change_in_the_largest_principal_value_percent": 6}, "r²SCAN": {"overlap_of_the_atoms'_spins": 0.99, "shells_with_the_same_sign_of_a": "7 of 8", "same_strongest_shell": true, "mean_change_in_the_largest_principal_value_percent": 16}, "PBEsol": {"overlap_of_the_atoms'_spins": 0.97, "shells_with_the_same_sign_of_a": "7 of 8", "same_strongest_shell": true, "mean_change_in_the_largest_principal_value_percent": 10}}, "host_crystal": {"space_group": "P3_221", "primitive_cell_Å": ["4.9192 0.0000 0.0000", "-2.4596 4.2602 0.0000", "0.0000 0.0000 5.4160"], "supercell_matrix": [[-2, 1, 0], [-2, -3, 0], [2, 1, 2]], "nearest_image_Å": 13}, "run_times": ["a rough start in PBEsol or PBEsol+U, an HSE06 relaxation, and the couplings in HSE06 and then in the three other methods, in VASP (145 atoms): 4,459 s on 16 vCPUs (Intel Xeon)."]}